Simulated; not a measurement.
{"formula": "Ba4Ir3O10", "space_group": "P2_1/c", "property": "a calculation that gave no result", "of": {"calculation": "magnetocrystalline anisotropy", "settings": {"functional": "r2SCAN", "self-consistent": false}}, "method": {"name": "magnetocrystalline anisotropy, for the crystal as relaxed in r²SCAN", "program": "dft"}, "notes": ["The remaining notes are on the crystal's structure and ground state.", "Without a U, r²SCAN can turn an insulating oxide or halide with moments into a metal.", "r²SCAN can give a metal moments that are too large, or that the real one lacks, and can choose the wrong order."], "caution": "The crystal's structure or ground state is in some doubt; see the notes after the results.", "structure": {"cell": {"a": 7.274, "b": 13.117, "c": 5.786, "beta": 112.56}, "sites": [["Ba", "4e", 0.0833, 0.1374, 0.5354], ["Ba", "4e", 0.4843, 0.1103, 0.2381], ["Ir", "2a", 0, 0, 0], ["Ir", "4e", 0.2412, 0.6499, 0.6332], ["O", "4e", 0.0741, 0.151, 0.0224], ["O", "4e", 0.2224, 0.5256, 0.8393], ["O", "4e", 0.2114, 0.5416, 0.3662], ["O", "4e", 0.2367, 0.7273, 0.9318], ["O", "4e", 0.4695, 0.1491, 0.7296]], "relaxed_in": "r²SCAN", "starting_structure": "a measured one from the Crystallography Open Database"}, "ground_state": {"method": "r²SCAN", "program": "dft", "energy_above_hull_meV_per_atom": 0, "magnetic_order": "ferromagnetic", "kind_of_order_is_decided_in_this_method": false}, "notes_on_the_results": {"notes": ["The anisotropy is not settled, since the spins' response to spin–orbit coupling could not be solved.", "The remaining notes are on the crystal's structure and ground state.", "The magnetic order is undecided, since the lowest states are too close to rank with confidence.", "Spin–orbit coupling takes the ground state's density of states at the Fermi level from 0.24 to 0.36 per eV per atom.", "Spin–orbit coupling takes the ground state's largest spin moment from 0.21 to 0.08 μB."]}, "run_times": {"this_calculation": ["r²SCAN single point with force-theorem magnetic anisotropy, stopped by an error (34 atoms, 80 k-points, spin-polarised): 5.1 min on 16 vCPUs (AMD EPYC)."]}}